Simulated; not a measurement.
{"formula": "Rb2(OH)Br", "space_group": "P2_1/m", "property": "self-trapping of a carrier as a small polaron", "of": {"carrier": "electron"}, "method": {"name": "r²SCAN+rVV10 supercell at one k-point, searched from several distortions in PBEsol, with the carrier's self-interaction avoided by taking its energy from an orbital of the distorted, neutral cell and its forces from a run with a twentieth of it", "program": "VASP 6.6.1, with our DFT code for the permittivities", "known_error": "In 34 cases in oxides and halides, of which only three were free holes, it agreed with measurement on whether a carrier traps itself."}, "notes": ["A starting distortion around a single atom was calculated for Rb, and for no other element.", "Only a few of the crystal's bonds and sites were distorted, so a trap elsewhere isn't ruled out.", "The remaining notes are on the crystal's structure and ground state.", "The gap in r²SCAN+rVV10 is typically 20 to 30% too narrow, by our tests."], "structure": {"cell": {"a": 6.848, "b": 4.43, "c": 8.845, "beta": 108.38}, "sites": [["Rb", "2e", 0.207, 0.25, 0.3831], ["Rb", "2e", 0.2175, 0.25, 0.9643], ["O", "2e", 0.808, 0.25, 0.8291], ["H", "2e", 0.6595, 0.25, 0.7886], ["Br", "2e", 0.6764, 0.25, 0.3016]], "relaxed_in": "r²SCAN+rVV10", "starting_structure": "a calculated one from the Materials Project"}, "values": {"trapping_energy_eV": 0.0}, "ground_state": {"method": "r²SCAN+rVV10", "program": "our DFT code", "energy_above_hull_meV_per_atom": 9, "magnetic_order": "none"}, "notes_on_the_results": {"notes": ["The supercell has 50 atoms, and its images lie 10.3 Å apart. In that cell, at one mean-value k-point, away from Γ, VASP relaxed three starting distortions with PBEsol, in which none bound the electron, and then the likeliest of them with r²SCAN+rVV10. In r²SCAN+rVV10, at that k-point, the undistorted cell's lowest empty orbital is 71% on Rb, 16% on Br and 11% on O, counting only what lies within spheres about the atoms, which would miss much of it if it is s-like.", "No self-trapped electron was found. From the likeliest starting structure it spread too far to count as localised in both functionals, even when the forces that it exerts on the atoms were artificially increased. So the trapping energy is given as 0. A large polaron, wider than the cell, isn't ruled out."]}, "run_times": {"this_property": ["Our DFT code, r²SCAN single point, 2 runs (10 atoms): 7 s (36 k-points) and 13 s (144 k-points) on 4 vCPUs (AMD EPYC).", "Our DFT code, r²SCAN single point with band energies (10 atoms, 36 k-points, bands at 96 k-points): 9 s on 16 vCPUs (AMD EPYC).", "Our DFT code, r²SCAN single point with band energies (10 atoms, 36 k-points, bands at 37 k-points): 7 s on 4 vCPUs (AMD EPYC).", "Our DFT code, r²SCAN DFPT Γ-point phonons, permittivity and Born charges with their ground state (10 atoms, 36 k-points, further k-points of its own for the field's response): 23 s on 16 vCPUs (Intel Xeon)."]}}